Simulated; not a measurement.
{"formula": "Bi2Ge3O9", "space_group": "P6_3/m", "property": "the elastic constants, and the bulk, shear and Young's moduli", "method": {"name": "small strains, starting from the crystal as relaxed in r²SCAN+D4", "program": "our DFT code", "run_in": "r²SCAN+D4", "as_run": ["Our DFT code strained the relaxed crystal, in r²SCAN+D4."], "in_general": "The cell is strained slightly along each independent direction, its atoms are relaxed, and the elastic constants are read from the stresses, in the ground state's own method and magnetic order. The moduli are Hill's means for a dense polycrystal at 0 K. They say how a perfect crystal gives at first, and nothing of when it yields or breaks. Our DFT code, VASP or ABINIT gives the forces and stresses, and our own scripts fit the constants to them. Outside our DFT code they also relax the atoms, and they correct VASP's stress for its cutoff."}, "notes": ["Our DFT code strained the relaxed crystal, in r²SCAN+D4."], "structure": {"cell": {"a": 6.971, "c": 9.833}, "sites": [["Bi", "4f", "1/3", "2/3", 0.0297], ["Ge", "6h", 0.2927, 0.076, 0.25], ["O", "6h", 0.0675, 0.7995, 0.25], ["O", "12i", 0.0789, 0.6505, 0.602]], "relaxed_in": "r²SCAN+D4", "starting_structure": "a measured one from the Crystallography Open Database"}, "values": {"bulk_modulus_in_GPa": 55, "shear_modulus_in_GPa": 36, "Young's_modulus_in_GPa": 89}, "notes_on_the_results": {"notes": ["Elastic constants in GPa (atoms relaxed under strains of about 1%, x along a and y in the plane of a and b): C₁₁ = 116, C₁₂ = 20.1, C₁₃ = 35.1, C₃₃ = 84.0, C₄₄ = 31.3.", "A polycrystal, by Hill's mean: bulk modulus 55.1 GPa, shear modulus 36.2 GPa, Young's modulus 89.0 GPa, Poisson's ratio 0.23.", "A scan of these strained cells with the program dftd4 found no sharp step in D4."]}, "run_times": {"this_calculation": ["Our DFT code, r²SCAN+D4 relaxation in a fixed cell for the elastic constants, 5 runs (28 atoms, 75 k-points): from 14 s (5 steps) to 53 s (6 steps) on 16 vCPUs, summing to 2.8 min.", "dftd4, D4 dispersion coefficients under strain (28 atoms): 1 s on 4 vCPUs (Intel Xeon).", "Together these used 44 vCPU-minutes."]}}